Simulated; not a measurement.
{"material": "Sn(100) on Ta-ended Ta₂N(0001) (ε-Fe₂N structure)", "family": "metal films on conducting carbides and nitrides", "design": {"metal": "Sn(100)", "substrate": "Ta2N(0001):Ta"}, "interface": "Sn(100) on Ta-ended Ta₂N(0001) (ε-Fe₂N structure)", "metal_structure": "β-tin", "model": "A clean film on a clean face, at 0 K. It is strained to a common cell with at least six of its atoms to a layer, and never to a smaller one or a multiple of that, even where the two lattices match, so it usually meets the face at many different sites. The work of adhesion is the work to part them, or twice the metal's surface energy if that is less. The contact angle follows from it by the Young–Dupré equation.", "method": "r²SCAN+rVV10 with PAW at 450 eV, in the DFT code. The learned potential PET-MAD searched for the face's reconstruction and the film's placing, and DFT relaxed the lowest that it found, with the ceramic's lower half held and the film's outer layers rigid. There is no dipole correction. Each material's crystal and surface energy, and an insulator's band edges, were calculated once beforehand, and aren't among this design's timed runs.", "check_against_measurements": {"summary": "The work of adhesion was compared with published wetting, mostly read at second hand (Samsonov 1980, Xiao 1996, Nicholas 1998, Frage 2002, and others). Nearly all is of liquid drops, whose works were divided by 0.78, the median ratio of the liquids' measured tensions to the calculated surface energies. Only six pairs on these crystals were scored, too few for a verdict. Changes between Ag, Cu, Co and Ni on TiN were 0.89 J/m² off, against 1.68 for predicting none. The one change of substrate was 2.7 J/m² off, against a single doubtful angle for Co on ZrN, so the least change is supported only for a change of metal. On TiN and TiC, Ag, Cu, Co and Sn came out 0.5 to 1.2 J/m² too high. Pairs that reacted in the laboratory or were disputed were left out, though some are allowed here, such as Co on TiC. The angle was not scored, and the height is unchecked. Those six are all on the rock salt structure. Two that were found later, Cu on Mo₂C and Ag on Ti₂SnC, were missed by 0.1 and 0.2 J/m². The second was calculated to wet fully, so its value is just twice silver's surface energy. The other structures are unchecked, as are films of Sb, Bi and compounds.", "properties": {"work of adhesion": {"bar": "missed, with an error in a change of 1.30 J/m² where at most 0.45 was allowed, on 4 independent changes where 8 were needed", "least_change_taken_as_resolved": "1.5 J/m²"}}}, "known_limit": "The work to part is the strained film's, while the metal's surface energy is the unstrained one. The contact angle, the cap on the work of adhesion and any interface energy therefore mix the two, and may be biased where the strain changes the film's area by over 5%, as it does in this cell. The size of that bias wasn't calculated.", "warnings": ["This face's ending names its highest atoms, or an ionic crystal's highest cation, which needn't make up its whole outer plane.", "To fit the cell, the film is strained by over 7% in one direction, far more than a thick film would hold. The work to part is that strained film's, while the metal's surface energy, which sets the contact angle and caps the work of adhesion, is the unstrained one."], "caution": "Some of these results are doubtful; see the notes after them.", "work_of_adhesion_J_per_m2": 1.19, "work_to_part_J_per_m2": 3.43, "work_to_part_before_sides_relax_J_per_m2": 3.72, "work_to_part_by_PET_MAD_J_per_m2": 3.09, "given_back_as_sides_relax_J_per_m2": {"film": 0.22, "ceramic": 0.06}, "contact_angle_degrees": 0, "metal_surface_energy_J_per_m2": 0.59, "ceramic_surface_energy_mean_of_both_faces_J_per_m2": 3.24, "first_layer_above_highest_ceramic_atom_angstrom": 2.28, "first_layer_to_nearest_ceramic_atom": {"Sn–Ta": {"least_angstrom": 2.84, "mean_angstrom": 2.88, "film_atoms": 12, "film_atoms_near_the_least": 12, "near_means_within_angstrom": 0.35}, "Sn–N": {"least_angstrom": 3.57, "mean_angstrom": 4.09, "film_atoms": 12, "film_atoms_near_the_least": 3, "near_means_within_angstrom": 0.35}}, "in_the_top_angstrom_of_a_cell_of_the_bare_face": "3 Ta", "area_angstrom2": 120.7, "film_principal_strains": [0.0861, 0.0003], "angle_as_laid_between_film_shortest_in_plane_bond_and_face_shortest_repeat_degrees": 0.0, "k_mesh": [3, 2, 1], "crystals": ["Ta₂N is indexed in P-31m, with a = 5.279 Å, c = 4.921 Å, as DFT relaxed it. It started from the Materials Project's entry mp-1079438, which PET-MAD relaxed first."], "structure_relaxed_by_PET_MAD": {"cell_angstrom": [[7.918, 4.572, 0.0], [-10.558, 9.143, 0.0], [0.0, 0.0, 30.567]], "elements": ["Ta", "Ta", "Ta", "Ta", "Ta", "Ta", "Ta", "Ta", "Ta", "Ta", "Ta", "Ta", "Ta", "Ta", "Ta", "N", "N", "N", "N", "N", "Ta", "Ta", "Ta", "Ta", "Ta", "Ta", "Ta", "Ta", "Ta", "Ta", "Ta", "Ta", "Ta", "Ta", "Ta", "N", "N", "N", "N", "N", "N", "N", "N", "N", "N", "Ta", "Ta", "Ta", "Ta", "Ta", "Ta", "Ta", "Ta", "Ta", "Ta", "Ta", "Ta", "Ta", "Ta", "Ta", "N", "N", "N", "N", "N", "Ta", "Ta", "Ta", "Ta", "Ta", "Ta", "Ta", "Ta", "Ta", "Ta", "Ta", "Ta", "Ta", "Ta", "Ta", "N", "N", "N", "N", "N", "N", "N", "N", "N", "N", "Sn", "Sn", "Sn", "Sn", "Sn", "Sn", "Sn", "Sn", "Sn", "Sn", "Sn", "Sn", "Sn", "Sn", "Sn", "Sn", "Sn", "Sn", "Sn", "Sn", "Sn", "Sn", "Sn", "Sn", "Sn", "Sn", "Sn", "Sn", "Sn", "Sn", "Sn", "Sn", "Sn", "Sn", "Sn", "Sn", "Sn", "Sn", "Sn", "Sn", "Sn", "Sn", "Sn", "Sn", "Sn", "Sn", "Sn", "Sn"], "positions_angstrom": [[-3.552, 6.13, 13.75], [-0.893, 1.606, 13.788], [1.788, 6.099, 13.851], [-0.958, 10.684, 13.734], [-6.194, 10.642, 13.898], [-0.946, 7.612, 13.758], [1.796, 2.974, 13.728], [4.399, 7.632, 13.861], [-6.208, 7.566, 13.768], [-3.573, 12.228, 13.863], [-3.557, 9.136, 13.899], [-0.816, 4.636, 13.818], [1.735, 9.147, 13.866], [-8.813, 9.086, 13.871], [4.454, 4.577, 13.755], [-0.011, 9.143, 12.57], [2.651, 4.568, 12.58], [-2.637, 4.581, 12.597], [-5.293, 9.153, 12.584], [-10.562, 9.145, 12.591], [-4.408, 7.646, 11.363], [-1.775, 3.067, 11.379], [0.871, 7.634, 11.361], [-1.769, 12.21, 11.369], [3.514, 3.071, 11.328], [-1.773, 6.075, 11.346], [0.872, 1.511, 11.364], [3.504, 6.08, 11.346], [0.873, 10.647, 11.351], [-4.411, 10.666, 11.392], [-1.751, 9.142, 11.325], [0.898, 4.58, 11.355], [-4.388, 4.565, 11.353], [-7.032, 9.157, 11.362], [6.174, 4.574, 11.36], [-2.647, 7.616, 10.105], [-0.005, 3.051, 10.117], [2.635, 7.622, 10.106], [-7.92, 7.625, 10.115], [5.289, 3.046, 10.107], [-5.275, 6.101, 10.113], [5.282, 6.103, 10.114], [0.0, 6.1, 10.108], [-2.651, 10.677, 10.112], [2.634, 1.524, 10.106], [-3.519, 6.095, 8.859], [-0.88, 1.523, 8.859], [1.76, 6.095, 8.859], [-0.88, 10.667, 8.859], [-6.158, 10.667, 8.859], [-0.879, 7.62, 8.859], [1.76, 3.049, 8.859], [-3.519, 3.049, 8.859], [-6.158, 7.62, 8.859], [-3.519, 12.192, 8.859], [-3.52, 9.143, 8.859], [-0.881, 4.572, 8.859], [1.759, 9.143, 8.859], [-8.799, 9.143, 8.859], [4.398, 4.572, 8.859], [0.0, 9.143, 7.675], [2.64, 4.571, 7.675], [-2.639, 4.571, 7.675], [-5.279, 9.143, 7.675], [-10.558, 9.143, 7.675], [-4.375, 7.578, 6.427], [-1.736, 3.007, 6.427], [0.904, 7.578, 6.427], [-1.736, 12.15, 6.427], [3.543, 3.007, 6.427], [-1.736, 6.136, 6.427], [0.903, 1.564, 6.427], [3.543, 6.136, 6.427], [-7.015, 6.136, 6.427], [-4.376, 10.707, 6.427], [-1.805, 9.143, 6.427], [0.834, 4.572, 6.427], [-4.445, 4.572, 6.427], [-7.084, 9.143, 6.427], [6.113, 4.572, 6.427], [-2.639, 7.62, 5.5], [0.001, 3.048, 5.5], [2.64, 7.62, 5.5], [-7.918, 7.62, 5.5], [-5.278, 12.191, 5.5], [-5.279, 6.095, 5.5], [5.279, 6.095, 5.5], [0.0, 6.095, 5.5], [-2.639, 10.667, 5.5], [-7.918, 10.667, 5.5], [1.062, 4.34, 16.139], [-1.693, 3.141, 16.176], [-5.493, 12.334, 16.225], [-4.38, 4.848, 16.163], [0.604, 10.897, 16.134], [-2.486, 10.722, 16.169], [0.629, 7.539, 16.145], [-2.513, 7.359, 16.152], [3.705, 5.934, 16.204], [-5.406, 8.851, 16.191], [-8.077, 10.699, 16.194], [-10.754, 9.341, 16.199], [3.469, 6.335, 19.171], [0.628, 7.657, 19.056], [-0.645, 0.607, 19.134], [-2.474, 7.5, 19.106], [-5.578, 8.703, 19.129], [-8.201, 10.41, 19.136], [1.383, 4.135, 19.11], [-1.579, 3.467, 19.082], [-5.228, 11.982, 19.187], [-4.331, 4.979, 19.102], [0.562, 10.728, 19.087], [-2.531, 10.523, 19.085], [1.223, 3.685, 22.134], [-1.856, 4.447, 22.134], [-6.255, 12.066, 22.134], [-4.935, 5.208, 22.134], [-0.096, 10.542, 22.134], [-3.176, 11.304, 22.134], [1.333, 6.923, 22.134], [-1.746, 7.685, 22.134], [4.413, 6.161, 22.134], [-4.826, 8.447, 22.134], [-7.905, 9.209, 22.134], [-10.984, 9.971, 22.134], [3.643, 6.352, 25.067], [0.564, 7.113, 25.067], [-1.196, 1.018, 25.067], [-2.516, 7.875, 25.067], [-5.595, 8.637, 25.067], [-8.675, 9.399, 25.067], [1.993, 3.494, 25.067], [-1.086, 4.256, 25.067], [-5.485, 11.876, 25.067], [-4.166, 5.018, 25.067], [0.673, 10.352, 25.067], [-2.406, 11.114, 25.067]]}, "structure_relaxed_by_DFT": {"cell_angstrom": [[7.918, 4.572, 0.0], [-10.558, 9.143, 0.0], [0.0, 0.0, 30.567]], "elements": ["Ta", "Ta", "Ta", "Ta", "Ta", "Ta", "Ta", "Ta", "Ta", "Ta", "Ta", "Ta", "Ta", "Ta", "Ta", "N", "N", "N", "N", "N", "Ta", "Ta", "Ta", "Ta", "Ta", "Ta", "Ta", "Ta", "Ta", "Ta", "Ta", "Ta", "Ta", "Ta", "Ta", "N", "N", "N", "N", "N", "N", "N", "N", "N", "N", "Ta", "Ta", "Ta", "Ta", "Ta", "Ta", "Ta", "Ta", "Ta", "Ta", "Ta", "Ta", "Ta", "Ta", "Ta", "N", "N", "N", "N", "N", "Ta", "Ta", "Ta", "Ta", "Ta", "Ta", "Ta", "Ta", "Ta", "Ta", "Ta", "Ta", "Ta", "Ta", "Ta", "N", "N", "N", "N", "N", "N", "N", "N", "N", "N", "Sn", "Sn", "Sn", "Sn", "Sn", "Sn", "Sn", "Sn", "Sn", "Sn", "Sn", "Sn", "Sn", "Sn", "Sn", "Sn", "Sn", "Sn", "Sn", "Sn", "Sn", "Sn", "Sn", "Sn", "Sn", "Sn", "Sn", "Sn", "Sn", "Sn", "Sn", "Sn", "Sn", "Sn", "Sn", "Sn", "Sn", "Sn", "Sn", "Sn", "Sn", "Sn", "Sn", "Sn", "Sn", "Sn", "Sn", "Sn"], "positions_angstrom": [[-3.583, 6.138, 13.719], [-0.874, 1.619, 13.731], [1.777, 6.126, 13.808], [-0.972, 10.686, 13.723], [-6.203, 10.65, 13.843], [-0.941, 7.578, 13.732], [1.801, 2.964, 13.701], [4.392, 7.613, 13.818], [-6.257, 7.574, 13.747], [-3.584, 12.194, 13.809], [-3.528, 9.106, 13.853], [-0.801, 4.651, 13.786], [1.748, 9.167, 13.827], [-8.807, 9.072, 13.822], [4.475, 4.593, 13.728], [-0.012, 9.138, 12.568], [2.652, 4.569, 12.571], [-2.638, 4.583, 12.588], [-5.287, 9.146, 12.578], [-10.563, 9.141, 12.563], [-4.398, 7.628, 11.374], [-1.768, 3.054, 11.37], [0.882, 7.61, 11.376], [-1.751, 12.195, 11.37], [3.53, 3.054, 11.337], [-1.763, 6.08, 11.345], [0.877, 1.524, 11.355], [3.523, 6.095, 11.358], [0.884, 10.661, 11.355], [-4.388, 10.678, 11.404], [-1.764, 9.139, 11.34], [0.88, 4.575, 11.366], [-4.408, 4.566, 11.364], [-7.044, 9.156, 11.372], [6.167, 4.57, 11.354], [-2.646, 7.617, 10.118], [-0.003, 3.051, 10.122], [2.636, 7.618, 10.121], [-7.916, 7.622, 10.123], [5.29, 3.04, 10.121], [-5.275, 6.097, 10.123], [5.28, 6.099, 10.119], [0.005, 6.096, 10.121], [-2.646, 10.672, 10.122], [2.638, 1.524, 10.118], [-3.519, 6.095, 8.859], [-0.88, 1.523, 8.859], [1.76, 6.095, 8.859], [-0.88, 10.667, 8.859], [-6.158, 10.667, 8.859], [-0.879, 7.62, 8.859], [1.76, 3.049, 8.859], [-3.519, 3.049, 8.859], [-6.158, 7.62, 8.859], [-3.519, 12.192, 8.859], [-3.52, 9.143, 8.859], [-0.881, 4.572, 8.859], [1.759, 9.143, 8.859], [-8.799, 9.143, 8.859], [4.398, 4.572, 8.859], [0.0, 9.143, 7.675], [2.64, 4.571, 7.675], [-2.639, 4.571, 7.675], [-5.279, 9.143, 7.675], [-10.558, 9.143, 7.675], [-4.375, 7.578, 6.427], [-1.736, 3.007, 6.427], [0.904, 7.578, 6.427], [-1.736, 12.15, 6.427], [3.543, 3.007, 6.427], [-1.736, 6.136, 6.427], [0.903, 1.564, 6.427], [3.543, 6.136, 6.427], [-7.015, 6.136, 6.427], [-4.376, 10.707, 6.427], [-1.805, 9.143, 6.427], [0.834, 4.572, 6.427], [-4.445, 4.572, 6.427], [-7.084, 9.143, 6.427], [6.113, 4.572, 6.427], [-2.639, 7.62, 5.5], [0.001, 3.048, 5.5], [2.64, 7.62, 5.5], [-7.918, 7.62, 5.5], [-5.278, 12.191, 5.5], [-5.279, 6.095, 5.5], [5.279, 6.095, 5.5], [0.0, 6.095, 5.5], [-2.639, 10.667, 5.5], [-7.918, 10.667, 5.5], [1.064, 4.334, 16.107], [-1.672, 3.132, 16.129], [-5.52, 12.321, 16.19], [-4.408, 4.835, 16.13], [0.582, 10.924, 16.102], [-2.525, 10.65, 16.15], [0.674, 7.604, 16.118], [-2.456, 7.255, 16.116], [3.686, 5.961, 16.174], [-5.33, 8.851, 16.134], [-8.072, 10.636, 16.151], [-10.763, 9.316, 16.127], [3.442, 6.36, 19.106], [0.616, 7.655, 19.037], [-0.69, 0.625, 19.056], [-2.488, 7.549, 19.037], [-5.611, 8.676, 19.065], [-8.203, 10.358, 19.069], [1.435, 4.098, 19.057], [-1.551, 3.492, 19.04], [-5.204, 11.969, 19.121], [-4.267, 5.005, 19.058], [0.589, 10.676, 19.03], [-2.506, 10.53, 19.047], [1.21, 3.686, 22.036], [-1.87, 4.448, 22.036], [-6.269, 12.067, 22.036], [-4.949, 5.21, 22.036], [-0.11, 10.543, 22.036], [-3.189, 11.305, 22.036], [1.32, 6.924, 22.036], [-1.76, 7.686, 22.036], [4.399, 6.162, 22.036], [-4.839, 8.448, 22.036], [-7.918, 9.21, 22.036], [-10.998, 9.972, 22.036], [3.629, 6.353, 24.97], [0.55, 7.115, 24.97], [-1.21, 1.019, 24.97], [-2.53, 7.877, 24.97], [-5.609, 8.638, 24.97], [-8.688, 9.4, 24.97], [1.98, 3.496, 24.97], [-1.1, 4.257, 24.97], [-5.499, 11.877, 24.97], [-4.179, 5.019, 24.97], [0.66, 10.353, 24.97], [-2.42, 11.115, 24.97]]}, "work_of_adhesion_is_capped": "The calculated work to part is larger than the metal's own work of cohesion, so the work of adhesion is the latter. The work to part is the interface's, and a margin of under about 0.1 J/m² doesn't settle which would break first.", "notes_on_the_results": {"warnings": ["The first layer's atoms have moved sideways against one another by 0.9 Å in rms, so that layer has turned or rearranged under the rest of the film, and the results are for that structure. In PET-MAD this placing takes 3.09 J/m² to part, against a median of 3.09 for all 16.", "Relaxed from where they part, the two sides would give 3.56 J/m². The work to part is less, since a side lies lower when it's relaxed as it was first made."]}, "run_times": ["search of a film's placings with PET-MAD (138 atoms): 154 s on 16 vCPUs (AMD EPYC).", "r²SCAN+rVV10 relaxation of a slab, 5 runs (48 to 138 atoms): 107 to 688 s each on 16 vCPUs (AMD EPYC, Intel Xeon)."]}